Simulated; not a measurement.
{"formula": "Ba2CaAl2As4", "space_group": "C2/m", "property": "point defect", "of": {"defect": "Ca vacancy"}, "method": {"name": "DD-RSH-CAM supercell at one k-point, with the atoms held where r²SCAN+rVV10 left them after a search in PBEsol, and corrected for its size", "program": "VASP 6.6.1, with our DFT code for the band gap and the permittivities, our DFT code for the step to the valence-band top, and pydefect 0.10.1 for the correction", "known_error": "This sort of defect wasn't checked systematically, but donors' levels deeper than 0.1 eV were 0.4 eV from measured ones on average, and anion vacancies' 0.2 eV. Any check of this hybrid's levels against measurement, here or in the notes, used r²SCAN's step from the supercell's highest filled level to the valence-band top. None was repeated with the hybrid's own step, which is used here. That step is calculated in our DFT code, and is taken to be the same in VASP."}, "notes": ["Charges from +2 to −2 were calculated, in a supercell of 54 atoms whose images lie 11.0 Å apart. There, at one mean-value k-point, away from Γ, VASP relaxed 23 defect structures with PBEsol, and then, with r²SCAN+rVV10, the best at each charge that the defect held. A relaxation stops, often at its first step in the second functional, once it is predicted to gain under 4 meV more in the first or 8 meV in the second, and that gain is counted. One that runs out of steps may have up to 50 meV left. The size correction (after Kumagai and Oba) uses a static permittivity of 15.1 to 17.9 by axis.", "Only the nearest neighbours are listed, so longer bonds may be left out."], "caution": "Some of these results are doubtful; see the notes after them.", "structure": {"cell": {"a": 15.914, "b": 4.129, "c": 7.767, "beta": 109.65}, "sites": [["Ba", "4i", 0.1235, 0, 0.5445], ["Ca", "2a", 0, 0, 0], ["Al", "4i", 0.3296, 0, 0.0231], ["As", "4i", 0.2106, 0, 0.181], ["As", "4i", 0.475, 0, 0.2502]], "relaxed_in": "r²SCAN+rVV10", "starting_structure": "a calculated one from the Alexandria database"}, "values": {"host_band_gap_eV": 0.9, "stable_charges": [2, 0, -2], "further_charges_may_be_stable": true, "transition_levels": [{"charges": "+2/0", "above_valence_band_eV": 0.26, "below_conduction_band_eV": 0.64}, {"charges": "0/-2", "above_valence_band_eV": 0.58, "below_conduction_band_eV": 0.33}]}, "ground_state": {"method": "r²SCAN+rVV10", "program": "our DFT code", "energy_above_hull_meV_per_atom": 5, "magnetic_order": "none"}, "notes_on_the_results": {"notes": ["VASP then ran DD-RSH-CAM on three of the defect's structures and on the perfect cell, with the atoms held. Those are the states that were stable in r²SCAN or might become so, and the hybrid hasn't tested any other charge. The valence-band top is the perfect cell's highest level, moved by DD-RSH-CAM's own step from its k-point to the true top, and the gap of 0.9 eV is DD-RSH-CAM's by our DFT code. The step from the perfect cell's highest filled level to the valence-band top is 0.07 eV, by two DD-RSH-CAM runs in our DFT code on r²SCAN+rVV10's structures: the perfect supercell at its one k-point, and the crystal's own cell on a k-mesh. Having only one k-point shifts that level, usually downwards through the exact exchange, and counting the step from it cancels that error. DD-RSH-CAM's share of exact exchange falls from 100% at short range to 11% at long range, which is the inverse of the crystal's electronic permittivity, and is half way between at 0.4 Å.", "A hybrid can put a charge's structures and spins in another order than r²SCAN+rVV10 does, and tends to favour bonds between anions. So any other one that r²SCAN+rVV10 had relaxed was to be repeated too, if by r²SCAN+rVV10's differences of energy it would come within 0.2 eV of being stable in DD-RSH-CAM, or within 0.8 eV where it has more such bonds than r²SCAN+rVV10's choice. That added one run, at a charge of +2, but that changes none of the stable states.", "As the Fermi level rises through the gap, the defect's charge goes from +2 to 0, then −2. (+2/0) lies 0.26 eV above the valence-band top and 0.64 eV below the conduction-band bottom. It takes more than one electron at once, and there the charge +1 lies at most 0.26 eV higher (which is what a free hole adds to the charge of 0), so the size of any negative U isn't known. (0/−2) lies 0.58 eV above the valence-band top and 0.33 eV below the conduction-band bottom. It takes more than one electron at once, and there the charge −1 lies at most 0.33 eV higher (which is what a free electron adds to the charge of 0), so the size of any negative U isn't known.", "Counting from the valence-band top, the study from r²SCAN+rVV10's energies, in HSE06's gap of 0.8 eV, has (+2/0) at 0.15 eV; (0/−2) at 0.50 eV. That puts (+2/0) 0.68 eV and (0/−2) 0.34 eV below HSE06's conduction-band bottom.", "At a charge of −2, its 6 nearest As (at first 2.95 to 3.17 Å away) move about 0.1 Å outwards, and its 4 nearest Al (at first 3.46 Å away) move about 0.1 Å inwards. At a charge of 0, its 6 nearest As (at first 2.95 to 3.17 Å away) move by up to 0.1 Å outwards and 0.7 Å inwards, and its 4 nearest Al (at first 3.46 Å away) move about 0.1 Å inwards, and two As have formed a bond of 2.61 Å. At a charge of +2, one As atom nearby moves 1.4 Å towards the site, and then has 2 Al at 2.52 to 3.37 Å, 2 As at 2.54 Å, 1 Ca at 3.21 Å and 1 Ba at 3.55 Å, while one other As atom moves 0.9 Å towards the site.", "At a charge of 0 or above, the vacancy's holes can bond the anions around it in many ways. So further starting structures brought those anions together, or moved one towards the empty site. The most promising new structures, if any, were also relaxed in r²SCAN+rVV10, and count where it finds them clearly lower. A still lower one isn't ruled out. That near the valence-band top, and at so high a charge, (+2/0) may not lie in the gap at all, given the error of the correction for the cell's size.", "The remaining notes are on the crystal's structure and ground state.", "At its size, the gap in r²SCAN+rVV10 is typically 20 to 40% too narrow, by our tests, and can be under half the real one."]}, "run_times": {"this_property": ["Our DFT code, r²SCAN DFPT permittivity and Born charges with their ground state (9 atoms, 160 k-points, further k-points of its own for the field's response): 68 s on 16 vCPUs (AMD EPYC).", "Our DFT code, RPA@r²SCAN dielectric matrix at one q-point with its ground state (9 atoms, 3 k-points, 1,002 empty bands, 150 eV screening cutoff): 9 s on 16 vCPUs (AMD EPYC).", "Our DFT code, DD-RSH-CAM single point (9 atoms, 80 k-points): 4.1 min on 16 vCPUs (Intel Xeon).", "Our DFT code, DD-RSH-CAM's screened stand-in single point with band energies (9 atoms, 80 k-points, bands at 2 k-points): 88 s on 16 vCPUs (AMD EPYC).", "Our DFT code, r²SCAN single point, 2 runs (9 atoms): 9 s (48 k-points) and 16 s (160 k-points) on 4 vCPUs (AMD EPYC).", "Our DFT code, r²SCAN single point with band energies (9 atoms, 96 k-points, bands at 178 k-points): 15 s on 16 vCPUs (AMD EPYC).", "Our DFT code, r²SCAN single point with band energies, 2 runs (9 atoms, 96 k-points): 19 s (bands at 32 k-points) and 19 s (bands at 26 k-points) on 4 vCPUs (AMD EPYC).", "Our DFT code, HSE06 single point with band energies (9 atoms, 80 k-points, bands at 2 k-points): 2.4 min on 16 vCPUs (AMD EPYC).", "Our DFT code, r²SCAN single point with band energies (9 atoms, 80 k-points, bands at 4 k-points): 10 s on 4 vCPUs (AMD EPYC).", "Our DFT code, r²SCAN DFPT Γ-point phonons, permittivity and Born charges with their ground state (9 atoms, 160 k-points, further k-points of its own for the field's response): 95 s on 16 vCPUs (AMD EPYC).", "pydefect, finite-size charge corrections, 20 runs: 2 to 5 s each on 4 vCPUs (Intel Xeon), summing to 45 s.", "Our DFT code, DD-RSH-CAM single point of the perfect supercell for the step to the valence-band top (54 atoms, 1 k-point): 14 s on 16 vCPUs (Intel Xeon).", "Our DFT code, DD-RSH-CAM single point with band edges for the step to the valence-band top (9 atoms, 112 k-points): 15 s on 16 vCPUs (Intel Xeon).", "Its runs, timed or not, include those on the perfect crystal, and the semilocal search for the defect's structures."]}}